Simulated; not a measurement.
{"formula": "Cs3RbK4Cl8", "space_group": "R-3m", "property": "Bader charges", "method": {"name": "r²SCAN+rVV10, with Bader's analysis of the density", "program": "our DFT code", "known_error": "In our tests on over 100 crystals, our DFT code's and VASP's mean charges of an element differed by 0.01 e in the median, and by about 0.3 e at most, in perchlorates, where our DFT code's match a calculation with all the electrons."}, "notes": ["A Bader charge is not an oxidation state: in a salt it's usually smaller, and in an alloy it also counts how the atoms share the space.", "Our own script averages the atoms' charges, and gives any maximum of the density on a bond between two like atoms of a non-metal or metalloid to those atoms.", "The remaining notes are on the crystal's structure and ground state.", "The gap of a halide in r²SCAN+rVV10 is typically 25 to 35% too narrow, by our tests."], "values": {"mean_charges_e": {"Cs": 0.84, "Rb": 0.86, "K": 0.86, "Cl": -0.85}, "mean_basin_volumes_Å3": {"Cs": 38.6, "Rb": 29.7, "K": 21.9, "Cl": 39.5}}, "structure": {"cell": {"a": 9.173, "c": 22.935}, "sites": [["Cs", "9d", 0.5, 0, 0.5], ["Rb", "3b", 0, 0, 0.5], ["K", "3a", 0, 0, 0], ["K", "9e", 0.5, 0, 0], ["Cl", "6c", 0, 0, 0.2602], ["Cl", "18h", 0.163, 0.837, 0.5913]], "relaxed_in": "r²SCAN+rVV10", "starting_structure": "a calculated one from the Alexandria database"}, "ground_state": {"method": "r²SCAN+rVV10", "program": "our DFT code", "energy_above_hull_meV_per_atom": 28, "magnetic_order": "none"}, "run_times": {"this_property": ["Our DFT code, r²SCAN+rVV10 single point with Bader charges (16 atoms, 4×4×4 k-mesh): 50 s on 4 vCPUs (Intel Xeon)."]}}